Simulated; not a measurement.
{"material": "amorphous Si₈₀La₁₅Zr₅ oxynitride with 35% N", "nominal_atomic_percent": {"La": 5.69, "N": 21.73, "O": 40.36, "Si": 30.32, "Zr": 1.9}, "how_its_cells_were_made": "The learned potential PET-MAD-S 1.6 cooled 6 melts of about 99 atoms (starting temperature 3800 to 4200 K) at 84 to 92 K/ps, with its pressure corrected to DFT's, to 45% of their starting temperature, and then to 300 K in a few ps. VASP, in r²SCAN+rVV10 without spin, then relaxed each glass's atoms and volume at 0 K. Springs kept the hot anions from pairing. So fast a quench leaves more disorder than a real glass has, and the composition may really crystallise or unmix.", "cell": "Number 1 of 6. One cell's values scatter about the glass's.", "atoms_in_the_cell": {"La": 6, "N": 22, "O": 40, "Si": 30, "Zr": 2}, "structure": {"method": "A learned potential's quench, last relaxed in r²SCAN+rVV10 by our DFT code.", "cubic_cell_side_angstrom": 10.799, "positions_angstrom": {"La": [[2.22, 9.47, 10.27], [9.39, 10.76, 5.39], [2.77, 3.69, 4.78], [6.14, 5.94, 3.37], [2.07, 6.06, 8.56], [3.77, 3.73, 0.85]], "N": [[9.51, 6.68, 2.19], [2.98, 1.9, 7.33], [6.7, 3.23, 7.65], [0.5, 8.65, 1.19], [1.34, 1.46, 5.12], [2.54, 4.05, 9.52], [7.03, 9.5, 9.01], [10.09, 6.06, 7.32], [2.25, 5.26, 2.34], [9.06, 6.59, 4.65], [10.03, 4.46, 9.05], [8.5, 8.42, 0.44], [6.87, 1.29, 9.94], [0.74, 0.05, 7.57], [8.61, 1.17, 7.84], [7.19, 8.26, 2.98], [10.08, 8.71, 6.4], [9.37, 9.4, 3.0], [3.97, 9.23, 1.27], [8.0, 4.36, 3.02], [1.59, 2.79, 1.86], [5.49, 0.63, 7.57]], "O": [[3.51, 10.72, 5.49], [1.04, 9.94, 3.81], [1.27, 4.48, 6.68], [5.12, 8.65, 7.36], [7.35, 9.84, 5.22], [10.27, 2.35, 0.09], [7.05, 2.33, 1.76], [4.81, 2.1, 5.36], [4.39, 6.74, 1.9], [10.73, 4.44, 3.46], [9.25, 3.62, 6.52], [1.38, 0.92, 10.5], [5.42, 10.26, 3.44], [4.74, 3.37, 3.13], [0.87, 6.76, 5.31], [4.24, 9.98, 9.4], [0.0, 0.51, 1.9], [8.0, 6.82, 9.12], [4.94, 0.98, 1.28], [4.19, 4.21, 7.24], [5.5, 7.91, 4.94], [3.06, 0.43, 2.99], [8.36, 4.1, 0.2], [6.22, 4.32, 5.27], [5.97, 7.66, 10.72], [10.37, 6.86, 10.12], [3.37, 7.0, 6.34], [4.69, 2.64, 9.33], [7.77, 1.9, 5.37], [1.9, 9.04, 6.03], [0.01, 4.75, 0.87], [0.35, 2.5, 7.63], [7.29, 10.64, 1.4], [5.82, 6.12, 6.98], [2.7, 7.79, 3.77], [1.22, 8.32, 8.44], [9.33, 10.63, 9.9], [3.99, 5.68, 4.22], [6.04, 4.72, 1.18], [3.37, 7.24, 10.3]], "Si": [[4.24, 1.03, 6.45], [0.93, 4.31, 2.13], [1.4, 1.47, 6.81], [0.73, 9.19, 7.17], [9.49, 6.15, 8.9], [0.73, 1.65, 1.01], [7.37, 8.08, 9.99], [5.77, 4.47, 6.83], [6.5, 1.1, 0.79], [0.18, 9.76, 2.41], [9.91, 3.93, 10.63], [8.88, 7.76, 3.4], [8.02, 9.29, 1.8], [4.32, 10.5, 2.22], [2.22, 0.19, 4.39], [10.14, 7.07, 5.96], [5.43, 9.86, 8.39], [7.41, 3.95, 1.48], [6.34, 9.16, 4.21], [2.21, 7.65, 5.31], [4.97, 7.4, 6.42], [9.38, 5.35, 3.32], [3.41, 3.2, 8.41], [8.1, 2.52, 6.86], [7.95, 0.15, 9.11], [3.18, 6.43, 3.0], [10.04, 7.6, 0.76], [10.56, 4.24, 7.34], [4.46, 7.79, 0.57], [5.98, 1.96, 8.62]], "Zr": [[10.55, 1.12, 9.05], [6.27, 2.65, 4.07]]}}, "density": {"method": "The volume that VASP's r²SCAN+rVV10 gave after the learned potential's quench.", "known_error": "It was 4% from the measured density (root mean square) in 45 oxide glasses and dense films.", "g_per_cm3": 3.7}, "thermal_conductivity": {"method": "Calculated by the harmonic theory of Allen and Feldman, in r²SCAN+rVV10 without spin, by our plane-wave PAW DFT code. That relaxed the cell's atoms again at its volume, to 0.003 eV/Å, and found its force constants by perturbation theory, at 500 eV and Γ. They were interpolated to 4×4×4 wavevectors, with the long-ranged forces of the Born charges. A mode's diffusivity sums its couplings to the others by the heat flux, and we gave that sum's delta function a Gaussian's standard deviation of 1.5 meV, which is four spacings of the lower half of the modes. The modes have Bose–Einstein statistics, and the structure is frozen at every temperature. Anharmonicity, the long free paths of sound waves, any electrons' heat and a film's interfaces are left out.", "known_error": "It usually reads low, and it failed its check on films. For about 55 bulk oxide glasses at room temperature, it gave a median 0.8 of the measured value, and 0.65 to 1.1 for eight in ten. About a quarter of those were measured as diffusivities, which we multiplied by our own heat capacities. For 19 oxide and nitride films the median was 0.8 too, but that range was 0.5 to 1.6, and it predicted the changes between one laboratory's films no better than assuming none. In–Zn and In–Ga–Zn oxides read 0.45 to 0.75, and no oxide of Hf or Zr could be checked. Other temperatures are nearly unchecked, and the cold values can be much lower still, as Si₃N₄'s was at 100 K.", "at_300_k_w_per_m_k": 0.902, "along_x_y_and_z_at_300_k_w_per_m_k": [0.837, 1.0, 0.867], "by_temperature_w_per_m_k": {"100 K": 0.39, "150 K": 0.576, "200 K": 0.717, "250 K": 0.823, "300 K": 0.902, "400 K": 1.01, "500 K": 1.08, "600 K": 1.12}}, "dielectric_response": {"method": "Perturbation theory in r²SCAN+rVV10 by our DFT code, on a shifted 2×2×2 mesh, with the ions' part from the harmonic modes at Γ. One soft mode can dominate that part in a cell.", "known_error": "These weren't themselves checked against measurements. In 356 oxide cells both constants were a median 2% above those of a method in VASP, whose static constant erred by about 25% against measured oxides. That one was 1.6 to 1.8 times too high for five of nine films with much La or Zr, and only 0.4 to 0.6 of the four highest measured constants, those of Nb₂O₅, SrTa₂O₆, LaLuO₃ and a bismuth borate.", "electronic_dielectric_constant": 3.45, "static_dielectric_constant": 11.0, "mean_born_charges_e": {"La": 4.03, "N": -2.34, "O": -2.02, "Si": 3.29, "Zr": 4.7}}, "run_times": ["r²SCAN+rVV10 relaxation, perturbation theory with a field and Allen–Feldman sums in our DFT code (100 atoms): 404 s on 16 vCPUs (AMD EPYC)."]}